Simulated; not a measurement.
{"formula": "Rb2ScSi4O10F", "space_group": "I4/m", "property": "electric field gradients and quadrupole couplings", "method": {"name": "r²SCAN", "program": "dft", "known_error": "In our tests on 74 crystals, 83 quadrupole couplings of various elements lay typically 10% from the measured ones, and within 25% four times in five, though small ones can be far off."}, "notes": ["The gradients are for atoms at rest. Vzz is the tensor's principal value of largest size. A coupling is the size of eQVzz/h, for the isotope's tabulated quadrupole moment Q (Stone, IAEA, INDC(NDS)-0833, 2021). A site's number counts its element's sites in the structure's order.", "The remaining notes are on the crystal's structure and ground state.", "The gap in r²SCAN is typically 20 to 30% too narrow, by our tests."], "caution": "Some of these results are doubtful; see the notes after them.", "structure": {"cell": {"a": 11.3, "c": 8.328}, "sites": [["Rb", "8h", 0.1866, 0.191, 0], ["Sc", "4e", 0, 0, 0.2572], ["Si", "16i", 0.009, 0.6863, 0.3097], ["O", "8h", 0.1794, 0.4582, 0], ["O", "16i", 0.0006, 0.8164, 0.2415], ["O", "16i", 0.1156, 0.3849, 0.284], ["F", "2a", 0, 0, 0], ["F", "2b", 0, 0, 0.5]], "relaxed_in": "r²SCAN", "starting_structure": "a measured one from the Crystallography Open Database"}, "values": {"sites": {"Rb": {"Vzz_1e21_V_per_m2": 1.51, "asymmetry": 0.88, "isotope": "87Rb", "quadrupole_coupling_size_MHz": 4.88, "highest_NQR_line_MHz": 2.74}, "Sc": {"Vzz_1e21_V_per_m2": 3.7, "asymmetry": 0.0, "Vzz_axis": "along c (towards a neighbouring F)", "isotope": "45Sc", "quadrupole_coupling_size_MHz": 19.7, "highest_NQR_line_MHz": 4.22}, "Si": {"Vzz_1e21_V_per_m2": -3.4, "asymmetry": 0.19}, "O1": {"Vzz_1e21_V_per_m2": 9.12, "asymmetry": 0.21, "isotope": "17O", "quadrupole_coupling_size_MHz": 5.64, "highest_NQR_line_MHz": 1.68}, "O2": {"Vzz_1e21_V_per_m2": 5.12, "asymmetry": 0.18, "isotope": "17O", "quadrupole_coupling_size_MHz": 3.17, "highest_NQR_line_MHz": 0.945}, "O3": {"Vzz_1e21_V_per_m2": 8.77, "asymmetry": 0.17, "isotope": "17O", "quadrupole_coupling_size_MHz": 5.43, "highest_NQR_line_MHz": 1.62}, "F1": {"Vzz_1e21_V_per_m2": 5.42, "asymmetry": 0.0}, "F2": {"Vzz_1e21_V_per_m2": 5.46, "asymmetry": 0.0}}}, "ground_state": {"method": "r²SCAN", "program": "dft", "energy_above_hull_meV_per_atom": 0, "magnetic_order": "none"}, "notes_on_the_results": {"notes": ["Where the asymmetry is near 1, Vzz's sign and axis say little."]}, "run_times": {"this_property": ["r²SCAN single point with electric field gradients (36 atoms, 96 k-points): 13 s on 16 vCPUs (AMD EPYC)."]}}